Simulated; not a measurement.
{"material": "amorphous Ti₀.₆Sc₀.₄O₁.₈ on monolayer WS₂", "family": "amorphous insulators on monolayer channels", "design": {"channel": "WS2", "host": "Ti", "guest": "Sc", "share": 0.4, "nitrogen": 0}, "what": "one periodic stack of amorphous Ti₀.₆Sc₀.₄O₁.₈ and monolayer WS₂, with two interfaces", "formula": "Sc16Ti24W12H8O76S24", "method": "A stack is periodic, with one perfect trigonal prismatic sheet of 12 formula units between the two faces of a film of the insulator. The film was melted and quenched alone by the learned potential PET-MAD, with every mass set to 25 u, and four hydrogens on each face, which extra anions balance (two H₂O in an oxide). Restraints kept it within 21 Å, the anions apart, and each hydrogen on an anion near its face. That potential, with D3's dispersion, laid the sheet on the film and set the stack's height. Then r²SCAN+rVV10 relaxed its atoms for up to about eight steps at Γ, and r²SCAN at one other k-point lined up the sheet and the film's middle by the potentials at their atoms. The insulator's edges are medians over 6 cells of the glass alone, which PET-MAD quenched and r²SCAN relaxed. They are from PBE0 with 1/ε∞ of exact exchange, in one snapshot of PET-MAD's zero-point and 300 K vibrations. The sheet is cut from the 2H crystal, as r²SCAN+rVV10 relaxes that. Its edges are the free sheet's in HSE06, each moved as spin–orbit coupling moves r²SCAN's. The code is our DFT code, but for the crystal, the spin–orbit shifts and the glass's ε∞, which are VASP's.", "check_against_measurements": {"summary": "This method failed its check, against 20 barriers for holes by photoemission on MoS₂ and WS₂ of one or more layers. A change of insulator was 1.31 eV off (root mean square), where 0.5 was allowed and predicting no change gives 1.28. The values were 1.0 eV off, and the worst, one each of TiO₂ and ZnO, 2.5 eV. Three changes of channel on silica were 0.95 eV off, against 0.57. Six conduction edges by internal photoemission were from 0.4 eV too low to 1.4 eV too high. These figures are from before hydrogen was tethered to the anions in the melt. The channel's gap, which the barrier for electrons subtracts, is unchecked, as are the density, the permittivity and the bonds.", "properties": {}}, "caveats": ["The barriers rest on the dipoles of the film's faces, which the potential and the assumed amount of hydrogen set, and the standard errors leave that out. The potential feels no long-range field, and nothing keeps a film unpolarised. So a stack's barriers are for the film's middle, between faces whose own can differ by 2 eV. An insulator that is grown on a sheet may meet it quite differently, and its screening of the sheet's gap isn't included.", "A stack has a gap if r²SCAN gives it over 0.3 eV at its one k-point. The others are averaged in, and the mean is unsound if they are the majority.", "By our own rule, a cell is partly crystallised if its cations' strongest Bragg peak is over half a perfect crystal's. Glassy ones have 0.15 to 0.4 of it, and some lie between.", "The hybrid's gaps of these glasses can miss those of real films by about 2 eV either way. Silica's is 9.9 eV against a measured 8.9 (Afanas'ev and Stesmans, 2000).", "The quick quench leaves defects in some films, such as molecules of water, or silicon with under four anions."], "this_stack": {"electron_barrier_ev": 0.384, "hole_barrier_ev": 2.474, "r2scan_gap_at_one_k_point_ev": 1.791}, "mean_of_all_stacks": {"electron_barrier_ev": 0.622, "hole_barrier_ev": 2.236, "percent_with_a_gap": 100.0}, "partly_crystallised": false, "strongest_bragg_peak_of_the_cations": 0.323, "closest_pair_across_without_hydrogen": {"atoms": "S–O", "angstrom": 2.73}, "hydrogens_on_no_anion": 0, "oxygens_with_two_or_more_hydrogens": 1, "quench_ps": 14.7, "structure_from_learned_potential": {"lattice_angstrom": [[10.97, 0.0, 0.0], [-5.485, 9.5, 0.0], [0.0, 0.0, 23.58]], "sites_fractional": [["W", 0.1908, 0.6779, 0.0618], ["S", 0.8585, 0.3489, 0.9981], ["S", 0.858, 0.3444, 0.1282], ["W", 0.3573, 0.0107, 0.0613], ["S", 0.0232, 0.6766, 0.996], ["S", 0.0261, 0.6794, 0.1288], ["W", 0.191, 0.1773, 0.0614], ["S", 0.8567, 0.8435, 0.9954], ["S", 0.8573, 0.8453, 0.1279], ["W", 0.3579, 0.511, 0.0614], ["S", 0.0244, 0.1779, 0.9954], ["S", 0.024, 0.1774, 0.1276], ["W", 0.5237, 0.8445, 0.0616], ["S", 0.1912, 0.511, 0.9956], ["S", 0.1914, 0.5104, 0.1268], ["W", 0.5234, 0.3441, 0.0621], ["S", 0.1902, 0.0104, 0.9951], ["S", 0.1912, 0.0111, 0.1277], ["W", 0.6902, 0.6782, 0.0622], ["S", 0.3581, 0.3448, 0.9951], ["S", 0.3568, 0.3446, 0.1278], ["W", 0.8574, 0.0111, 0.0613], ["S", 0.5245, 0.6784, 0.9954], ["S", 0.5231, 0.6781, 0.1277], ["W", 0.6902, 0.1774, 0.0618], ["S", 0.3572, 0.8434, 0.9949], ["S", 0.3574, 0.8444, 0.1277], ["W", 0.8581, 0.5137, 0.0635], ["S", 0.5252, 0.1789, 0.9953], ["S", 0.5237, 0.1772, 0.1278], ["W", 0.0242, 0.8442, 0.0618], ["S", 0.6911, 0.5119, 0.9974], ["S", 0.6892, 0.5115, 0.1289], ["W", 0.025, 0.3442, 0.0617], ["S", 0.6908, 0.0116, 0.9954], ["S", 0.6907, 0.011, 0.1276], ["Ti", 0.8176, 0.179, 0.3882], ["Ti", 0.9364, 0.5003, 0.3791], ["O", 0.4039, 0.3548, 0.7821], ["O", 0.914, 0.3647, 0.684], ["O", 0.7188, 0.0878, 0.7401], ["Sc", 0.0357, 0.4646, 0.6144], ["O", 0.4738, 0.6954, 0.257], ["O", 0.0094, 0.8131, 0.5198], ["Ti", 0.2772, 0.5208, 0.6988], ["Ti", 0.3782, 0.217, 0.4796], ["Ti", 0.0844, 0.1509, 0.4754], ["O", 0.1111, 0.5512, 0.5345], ["Ti", 0.2187, 0.69, 0.3997], ["Ti", 0.2585, 0.0648, 0.6767], ["O", 0.3307, 0.6567, 0.4624], ["O", 0.6467, 0.8791, 0.4352], ["O", 0.5968, 0.5587, 0.5874], ["O", 0.1197, 0.472, 0.4192], ["O", 0.9624, 0.062, 0.5395], ["Sc", 0.4375, 0.5334, 0.8237], ["O", 0.102, 0.6223, 0.3371], ["O", 0.873, 0.7485, 0.8218], ["Ti", 0.7428, 0.5241, 0.6005], ["Ti", 0.5235, 0.3731, 0.7224], ["O", 0.7673, 0.9246, 0.8019], ["O", 0.3762, 0.2712, 0.6699], ["O", 0.3372, 0.7027, 0.7397], ["O", 0.4153, 0.7952, 0.3635], ["O", 0.0929, 0.5121, 0.8763], ["O", 0.9393, 0.849, 0.7211], ["Sc", 0.5817, 0.7289, 0.6247], ["O", 0.4466, 0.5468, 0.6771], ["O", 0.8859, 0.3253, 0.343], ["O", 0.8666, 0.217, 0.8973], ["Sc", 0.4965, 0.0104, 0.5716], ["O", 0.6966, 0.1236, 0.6314], ["Ti", 0.0264, 0.3894, 0.486], ["O", 0.0423, 0.6541, 0.4342], ["O", 0.0626, 0.1635, 0.8483], ["O", 0.4755, 0.5317, 0.4547], ["O", 0.1673, 0.345, 0.5037], ["O", 0.2696, 0.8325, 0.5788], ["Sc", 0.3689, 0.4149, 0.6017], ["O", 0.9354, 0.2922, 0.5617], ["O", 0.2298, 0.4499, 0.7745], ["O", 0.6948, 0.4695, 0.6734], ["O", 0.1079, 0.9995, 0.6305], ["Sc", 0.1785, 0.2298, 0.7789], ["O", 0.2761, 0.8758, 0.4223], ["Sc", 0.5551, 0.7242, 0.494], ["O", 0.703, 0.3786, 0.5508], ["O", 0.8607, 0.7729, 0.6031], ["O", 0.9892, 0.1802, 0.747], ["Sc", 0.5417, 0.8611, 0.7886], ["O", 0.9416, 0.5882, 0.6123], ["Ti", 0.299, 0.6947, 0.5406], ["O", 0.3402, 0.5133, 0.3553], ["O", 0.8509, 0.3663, 0.4522], ["O", 0.9371, 0.8214, 0.3684], ["O", 0.5726, 0.682, 0.7761], ["Ti", 0.5753, 0.0958, 0.696], ["Sc", 0.8445, 0.1325, 0.8209], ["O", 0.9547, 0.2, 0.4431], ["O", 0.47, 0.8616, 0.5163], ["O", 0.6127, 0.0139, 0.847], ["Ti", 0.3304, 0.813, 0.6771], ["O", 0.7933, 0.5267, 0.3682], ["O", 0.7207, 0.8261, 0.6879], ["Ti", 0.8683, 0.8586, 0.5209], ["O", 0.2654, 0.2724, 0.4254], ["Ti", 0.4782, 0.6837, 0.3323], ["O", 0.9429, 0.9567, 0.4471], ["Sc", 0.1849, 0.6204, 0.8086], ["O", 0.4912, 0.856, 0.6371], ["O", 0.3948, 0.7004, 0.8496], ["O", 0.4494, 0.9503, 0.7393], ["O", 0.569, 0.343, 0.4474], ["O", 0.2146, 0.6259, 0.6499], ["O", 0.0202, 0.6187, 0.764], ["O", 0.7066, 0.8636, 0.5583], ["O", 0.4028, 0.6172, 0.5673], ["O", 0.2005, 0.0639, 0.7494], ["O", 0.1823, 0.3847, 0.6446], ["O", 0.8627, 0.3339, 0.8021], ["Sc", 0.0738, 0.7944, 0.5984], ["O", 0.8162, 0.0255, 0.3513], ["Ti", 0.9086, 0.39, 0.8769], ["Ti", 0.817, 0.1061, 0.5686], ["O", 0.4181, 0.0548, 0.6464], ["Ti", 0.8737, 0.183, 0.6943], ["O", 0.4672, 0.1117, 0.5005], ["O", 0.8022, 0.4764, 0.8902], ["O", 0.1822, 0.853, 0.6888], ["O", 0.1949, 0.0587, 0.4767], ["O", 0.2037, 0.6149, 0.2387], ["O", 0.2143, 0.822, 0.8275], ["O", 0.6391, 0.1341, 0.4103], ["O", 0.9039, 0.0794, 0.6406], ["Ti", 0.7376, 0.5708, 0.8509], ["Sc", 0.077, 0.8246, 0.7693], ["Sc", 0.4913, 0.9421, 0.4345], ["O", 0.6486, 0.6982, 0.3587], ["O", 0.7413, 0.7108, 0.4738], ["Ti", 0.7671, 0.7872, 0.766], ["Ti", 0.2938, 0.4526, 0.4297], ["O", 0.3656, 0.2817, 0.5446], ["O", 0.6901, 0.498, 0.7789], ["Sc", 0.0806, 0.8569, 0.4376], ["Ti", 0.6681, 0.2686, 0.486], ["Sc", 0.6551, 0.5479, 0.4171], ["O", 0.581, 0.2452, 0.7325], ["Ti", 0.9035, 0.9111, 0.655], ["O", 0.5781, 0.5517, 0.8795], ["O", 0.6888, 0.1119, 0.5218], ["Sc", 0.8379, 0.4519, 0.7412], ["Ti", 0.7904, 0.8772, 0.3917], ["H", 0.1594, 0.5149, 0.233], ["H", 0.3791, 0.6736, 0.2433], ["H", 0.1654, 0.6232, 0.2758], ["H", 0.9091, 0.7438, 0.3424], ["H", 0.3974, 0.7233, 0.8893], ["H", 0.6052, 0.0278, 0.8868], ["H", 0.2977, 0.9014, 0.8424], ["H", 0.0722, 0.1732, 0.8889]]}, "structure_after_r2scan": {"lattice_angstrom": [[10.97, 0.0, 0.0], [-5.485, 9.5, 0.0], [0.0, 0.0, 23.58]], "sites_fractional": [["W", 0.2601, 0.7412, 0.0629], ["S", 0.926, 0.4086, 0.9975], ["S", 0.9279, 0.4083, 0.129], ["W", 0.4271, 0.075, 0.0634], ["S", 0.0937, 0.7421, 0.9963], ["S", 0.0942, 0.7414, 0.1299], ["W", 0.2602, 0.2413, 0.0632], ["S", 0.9271, 0.9086, 0.9969], ["S", 0.9278, 0.9089, 0.1303], ["W", 0.4282, 0.575, 0.0625], ["S", 0.0929, 0.2399, 0.9963], ["S", 0.094, 0.2428, 0.1295], ["W", 0.5928, 0.907, 0.0646], ["S", 0.2625, 0.5761, 0.9957], ["S", 0.2619, 0.5743, 0.1281], ["W", 0.5937, 0.4081, 0.063], ["S", 0.2603, 0.0745, 0.9967], ["S", 0.2605, 0.0751, 0.1299], ["W", 0.7605, 0.7428, 0.0639], ["S", 0.4263, 0.4068, 0.9964], ["S", 0.4273, 0.4084, 0.1296], ["W", 0.9265, 0.0746, 0.0636], ["S", 0.595, 0.7433, 0.9967], ["S", 0.593, 0.74, 0.1305], ["W", 0.7592, 0.2403, 0.0633], ["S", 0.4279, 0.9083, 0.9968], ["S", 0.4253, 0.9074, 0.1302], ["W", 0.9275, 0.5764, 0.0633], ["S", 0.5933, 0.241, 0.9964], ["S", 0.5936, 0.2418, 0.1298], ["W", 0.0938, 0.908, 0.0634], ["S", 0.7605, 0.5778, 0.9977], ["S", 0.7602, 0.5749, 0.13], ["W", 0.0949, 0.4085, 0.0621], ["S", 0.7574, 0.0712, 0.9982], ["S", 0.7601, 0.0749, 0.1306], ["Ti", 0.795, 0.1556, 0.3873], ["Ti", 0.9116, 0.479, 0.3796], ["O", 0.3891, 0.3419, 0.7818], ["O", 0.8924, 0.3462, 0.6836], ["O", 0.7032, 0.0757, 0.7411], ["Sc", 0.0163, 0.4484, 0.615], ["O", 0.4278, 0.659, 0.256], ["O", 0.9857, 0.7936, 0.5189], ["Ti", 0.2622, 0.5064, 0.6982], ["Ti", 0.355, 0.1957, 0.4788], ["Ti", 0.062, 0.1313, 0.4743], ["O", 0.092, 0.5324, 0.5346], ["Ti", 0.1934, 0.6684, 0.3999], ["Ti", 0.2393, 0.0469, 0.6763], ["O", 0.3085, 0.6368, 0.4624], ["O", 0.6204, 0.8561, 0.4334], ["O", 0.5775, 0.542, 0.5853], ["O", 0.095, 0.4526, 0.4199], ["O", 0.942, 0.0427, 0.5388], ["Sc", 0.4263, 0.5224, 0.8238], ["O", 0.0771, 0.6004, 0.3375], ["O", 0.8617, 0.7376, 0.8212], ["Ti", 0.7228, 0.5064, 0.5996], ["Ti", 0.507, 0.3604, 0.7214], ["O", 0.7565, 0.913, 0.8001], ["O", 0.3598, 0.2548, 0.6697], ["O", 0.324, 0.6878, 0.7384], ["O", 0.3888, 0.7736, 0.363], ["O", 0.0896, 0.5038, 0.876], ["O", 0.9198, 0.828, 0.719], ["Sc", 0.5637, 0.7109, 0.6246], ["O", 0.4311, 0.5288, 0.6764], ["O", 0.8657, 0.3056, 0.3436], ["O", 0.8631, 0.212, 0.8985], ["Sc", 0.4763, 0.9916, 0.5714], ["O", 0.6736, 0.1007, 0.6309], ["Ti", 0.0013, 0.3707, 0.4865], ["O", 0.0177, 0.634, 0.4341], ["O", 0.0499, 0.1532, 0.8481], ["O", 0.4518, 0.5116, 0.4544], ["O", 0.143, 0.3246, 0.5022], ["O", 0.248, 0.8152, 0.5772], ["Sc", 0.3501, 0.397, 0.601], ["O", 0.9147, 0.275, 0.5618], ["O", 0.2145, 0.436, 0.7731], ["O", 0.6766, 0.4573, 0.6727], ["O", 0.0897, 0.9832, 0.6296], ["Sc", 0.165, 0.2166, 0.7787], ["O", 0.2517, 0.8552, 0.4227], ["Sc", 0.5317, 0.7037, 0.4934], ["O", 0.6781, 0.356, 0.5515], ["O", 0.8391, 0.7562, 0.6026], ["O", 0.9756, 0.1653, 0.7462], ["Sc", 0.5321, 0.8508, 0.7881], ["O", 0.9215, 0.5713, 0.6106], ["Ti", 0.2795, 0.6775, 0.5407], ["O", 0.312, 0.4937, 0.3558], ["O", 0.8285, 0.3523, 0.4533], ["O", 0.9117, 0.7978, 0.3681], ["O", 0.5573, 0.6701, 0.7745], ["Ti", 0.5603, 0.084, 0.6961], ["Sc", 0.833, 0.122, 0.823], ["O", 0.9278, 0.1805, 0.4436], ["O", 0.4492, 0.8429, 0.5153], ["O", 0.6049, 0.0027, 0.8477], ["Ti", 0.3139, 0.7982, 0.6772], ["O", 0.7685, 0.5055, 0.3676], ["O", 0.7029, 0.8144, 0.6873], ["Ti", 0.8447, 0.8394, 0.5197], ["O", 0.2423, 0.2523, 0.425], ["Ti", 0.4494, 0.6611, 0.331], ["O", 0.918, 0.9383, 0.4461], ["Sc", 0.1727, 0.6081, 0.807], ["O", 0.4671, 0.8319, 0.634], ["O", 0.383, 0.6885, 0.8477], ["O", 0.436, 0.9349, 0.7385], ["O", 0.5444, 0.3222, 0.4468], ["O", 0.1927, 0.609, 0.6511], ["O", 0.0037, 0.603, 0.7641], ["O", 0.6849, 0.8449, 0.5568], ["O", 0.3827, 0.5977, 0.5666], ["O", 0.1809, 0.0474, 0.7486], ["O", 0.1665, 0.3703, 0.6435], ["O", 0.8544, 0.322, 0.8032], ["Sc", 0.0539, 0.778, 0.5975], ["O", 0.793, 0.0033, 0.3502], ["Ti", 0.9046, 0.384, 0.8782], ["Ti", 0.7973, 0.0877, 0.5683], ["O", 0.4001, 0.0352, 0.6468], ["Ti", 0.8572, 0.1662, 0.6951], ["O", 0.4446, 0.0915, 0.5002], ["O", 0.7917, 0.4645, 0.8896], ["O", 0.1648, 0.8378, 0.6884], ["O", 0.17, 0.0381, 0.4756], ["O", 0.1502, 0.5487, 0.2396], ["O", 0.2034, 0.8107, 0.8241], ["O", 0.6192, 0.1142, 0.4114], ["O", 0.8852, 0.064, 0.6397], ["Ti", 0.7275, 0.5595, 0.8506], ["Sc", 0.0578, 0.8082, 0.7695], ["Sc", 0.4664, 0.9205, 0.4331], ["O", 0.6219, 0.6759, 0.3567], ["O", 0.7185, 0.6924, 0.4709], ["Ti", 0.752, 0.7722, 0.7654], ["Ti", 0.2691, 0.4324, 0.4303], ["O", 0.3429, 0.2626, 0.5434], ["O", 0.6765, 0.4872, 0.7786], ["Sc", 0.0568, 0.8366, 0.4366], ["Ti", 0.645, 0.249, 0.4858], ["Sc", 0.6284, 0.5269, 0.4147], ["O", 0.5686, 0.2344, 0.7325], ["Ti", 0.8847, 0.8952, 0.6541], ["O", 0.5692, 0.5436, 0.8784], ["O", 0.6676, 0.0948, 0.5225], ["Sc", 0.8208, 0.4339, 0.7429], ["Ti", 0.7648, 0.8533, 0.3907], ["H", 0.1113, 0.4481, 0.2381], ["H", 0.3272, 0.6222, 0.2451], ["H", 0.1148, 0.5646, 0.2761], ["H", 0.8811, 0.7155, 0.3444], ["H", 0.3777, 0.7036, 0.8878], ["H", 0.5911, 0.0069, 0.8878], ["H", 0.2882, 0.8921, 0.8369], ["H", 0.0631, 0.1763, 0.888]]}, "definitions": "The barrier for holes is the channel's valence edge less the insulator's, and that for electrons is the insulator's conduction edge less the channel's. By our own rule, the glass's valence edge passes over one filled level for every 20 anions, which in oxides usually puts it 0.2 to 0.7 eV under the highest, and with nitrogen can put it further. Its conduction edge passes over up to as many empty levels that are spread over fewer than ten atoms.", "run_times": ["r²SCAN and HSE06 on the channel in our DFT code, 2 runs (3 to 12 atoms): 22 to 28 s each on 16 vCPUs (AMD EPYC, Intel Xeon).", "melt, quench and vibrations of the glass with PET-MAD, 6 runs (112 atoms): 1,436 to 2,249 s each on 4 vCPUs (AMD EPYC, Intel Xeon).", "r²SCAN relaxation of the glass in our DFT code, 6 runs (112 atoms): 162 to 376 s each on 16 vCPUs (AMD EPYC, Intel Xeon).", "levels of the glass in our DFT code, once with HSE06 and twice with dielectric-dependent PBE0, 6 runs (112 atoms): 349 to 673 s each on 16 vCPUs (AMD EPYC, Intel Xeon).", "melt and quench of the film with PET-MAD, 16 runs (124 atoms): 1,989 to 2,573 s each on 4 vCPUs (AMD EPYC).", "relaxation of the sheet on the film with PET-MAD and D3, 16 runs (160 atoms): 402 to 742 s each on 4 vCPUs (AMD EPYC).", "r²SCAN+rVV10 relaxation of the stack in our DFT code, 16 runs (160 atoms): 51 to 169 s each on 16 vCPUs (AMD EPYC, Intel Xeon)."]}